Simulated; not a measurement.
{"subject": "MgZnO₂ with Nb on 3.12% of the Mg sites (6.6×10²⁰ cm⁻³)", "series": ["Dopants on 3.12% of the Mg sites of MgZnO₂ (6.6×10²⁰ cm⁻³)", "Nb on Mg in MgZnO₂"], "host": {"name": "MgZnO₂", "space_group": "Pmc2_1", "conventional_vectors_ang": {"a": [-3.265, 0.0, 0.0], "b": [0.0, 5.614, 0.0], "c": [0.0, 0.0, -5.153]}, "about": "Its lattice was relaxed beforehand in our DFT code, with r²SCAN. It's an ordered model of an alloy whose real crystals are usually disordered.", "conduction_edge_at": "Γ", "valence_edge_at": "Γ"}, "cell": {"about": "One neutral dopant in a periodic cell with the undoped lattice, so the dopants form an ordered array, all of them substitutional, with no pairs, clusters or compensating defects. It doesn't show whether so much can be dissolved, or how much of it would be active in a real sample. In particular, one neutral dopant can't form a negative DX centre by taking another's electron.", "formula": "Mg31Zn32O64Nb", "nearest_dopants_apart_ang": 12.2, "vectors_ang": [[6.529, 0.0, 10.305], [6.529, 0.0, -10.305], [6.529, 11.228, 0.0]]}, "structure": {"method": "r²SCAN in VASP 6.6.1 (our patched build), on a k-mesh of 3×3×3, through Γ, with our own optimiser. PBEsol first relaxed 7 starts with no symmetry in a cell of 64 atoms: the dopant on its site, with its neighbours moved out or in, with a bond broken in either of two ways, and shaken. r²SCAN then relaxed the lowest few there, each with the symmetry that it nearly had, and the best once more with no symmetry and a bond stretched. That search was repeated in a cell of 32 atoms, where free electrons cost more, and its best form, if new, was tried too. The lowest, and up to five others that might be lower at this concentration, were then relaxed in this cell. A form with less symmetry is taken only if it's lower by about 0.03 eV. In r²SCAN, a dopant whose valence differs from the replaced atom's began with a moment, and unless one is given lost it, or was lower without it. A hybrid's own relaxation, which wasn't run, might trap a carrier that this leaves free.", "known_error": "The search can miss a lower form for a dopant with two or more spare electrons. ", "site": "Mg site, beside 4 O", "point_group": "m", "keeps_the_site's_symmetry": true, "dopant's_move_ang": 0.35, "bonds_ang": ["O 2.025", "O 2.027", "O 2.027", "O 2.169"], "moment_bohr_magnetons": 2.01, "the_replaced_atom's_bonds_ang": ["O 1.957", "O 1.957", "O 1.967", "O 1.973"], "atoms_near_the_dopant_ang": ["Nb 0.000 0.000 0.000", "O 0.000 -2.002 0.307", "O 1.755 0.980 0.259", "O -1.755 0.980 0.259", "O 0.000 -0.019 -2.169", "O 0.000 -0.030 2.638", "Zn 1.730 0.968 2.308", "Zn -1.730 0.968 2.308", "Mg 0.000 -1.994 2.305", "Zn 1.660 2.884 -0.367", "Zn -1.660 2.884 -0.367", "Zn -1.701 -2.868 -0.360", "Zn 1.701 -2.868 -0.359", "Mg 3.343 0.007 -0.383", "Mg -3.343 0.007 -0.383", "Mg 0.000 -1.884 -2.880", "Zn -1.628 0.928 -2.889", "Zn 1.628 0.928 -2.889", "O 0.000 3.748 0.260", "O -3.268 -1.845 0.257", "O 3.268 -1.845 0.257", "O 1.636 -2.799 -2.326", "O -1.636 -2.799 -2.326", "O -1.632 2.817 -2.334", "O 1.632 2.817 -2.334", "O 3.278 -0.023 -2.342", "O -3.278 -0.023 -2.342"]}, "lattice_strain": {"method": "r²SCAN in VASP 6.6.1 (our patched build): the doped cell's stress, less the undoped cell's and corrected for the plane waves' cutoff and the forces left on its atoms, over the host's stiffness. This is the strain that would free the cell, to first order, averaged over the dopant's orientations. It includes the free carriers' own effect. The bands below are at the undoped lattice, and the gap's further change is the undoped host's under this strain, in r²SCAN.", "known_error": "Against measured lattices, for 17 dopants in Si, Ge, diamond, GaAs, GaSb and two oxides, the median error in the strain over the dopants' density was 0.25 Å³, or 9%, with every sign right, which passed our check. In those oxides, Nb's in SrTiO₃ was 1% too large, and Sn's in In₂O₃ 37% too small. It has no layered host.", "mean_linear_strain_percent": 0.209, "by_axis_percent": {"along a": 0.422, "along b": 0.355, "along c": -0.15}, "linear_strain_over_the_dopants'_density_ang3": 3.16, "gap's_further_change_eV": -0.012}, "bands": {"method": "Each method is a self-consistent run in VASP 6.6.1 (our patched build) on the structure above, with a Gaussian smearing of 0.08 eV and no spin–orbit coupling. Our own script unfolds its orbitals by projecting them on the host's Bloch states. A doped cell's band edge is where most of the weight of the host's edge state has gone, so the dopant's own states may lie in the gap beyond it. Where the dopant splits degenerate states, an edge or valley is the mean of those that fold onto one k-point of the cell. Changes are from the same cell with no dopant, and an edge's own shift is against the mean potential at the cores of the host's atoms beyond the dopant's neighbours. A share on an atom is that of the weight within all the atoms' spheres. Carriers count as free where over half of their orbital (or 35%, if that gives a whole number of them) lies on the host's few states nearest the edge, or nearly all on its nearest dozen, and the edge itself holds some. Two filled orbitals that share one such state evenly count as one. The plane waves reach 430 eV, with the PAW files Mg_GW, Nb_sv, O_GW and Zn_GW. The undoped host's Fermi surface for that many carriers comes from fine k-meshes of its primitive cell, in the same method, at 0 K, and gives the rigid bands' values. The unfolded band's shift and slope at one pair of k-points then give the values with the dopant, and those with the same carriers in a uniform background in its place. Those points lie away from the array's Bragg planes, on HSE06's surface for the nearest of 0.5, 1, 2 or 3 carriers in the cell. An ordered array also slows an orbital just by mixing in the host's states that it folds nearby, as a random alloy wouldn't. So the slope is divided by that which the same mixture of up to 14 of the nearest would have in the rigid bands. The Fermi level and the edges keep the array's repulsion between those states, except among nearly level ones, whose mean is taken. The optical mass is ne²/ε₀ωp², with ωp unscreened, so a measured plasma edge lies lower by about √ε∞. It has no enhancement by phonons. None of these functionals has the carriers' dynamical screening, which narrows a real doped crystal's gap, and only the hybrid has part of their exchange. The absorption edge is the lowest vertical transition that the carriers don't block, whether or not it's allowed, with no excitons or band tails. The band that holds no carriers is taken to shift as its edge does. The array folds host states near the conduction edge onto each other, and the dopant's self-consistent potential mixes them. The scattering potential is the root-mean-square matrix element between those that first become nearly level, about 0.78 eV from the edge and 0.56 Å⁻¹ apart, times the cell's volume. Where a second band is nearly level at the same wavevector, the mean includes the element with it too, which may be zero by symmetry. In the Born approximation the rate of scattering between them goes as its square. It isn't a mobility, and says nothing of scattering between other states. It's left out where the dopant mixes them strongly with further levels. Levels are from the doped cell's valence edge, and their ranges are over the k-points that were run. The dopant's own are the states with over a quarter of their weight on it, within the energies that were looked at.", "known_error": "The masses missed our check against measured plasma energies: for 10 pairs of host and dopant, HSE06's median error was 32%, and the meta-GGAs' 19 to 34%. In HSE06, Mo in In₂O₃ got no mass, and counts as a miss. P in Ge was within 1%, Sn in In₂O₃ about 10% too light, C in GaAs 45% too heavy, and Nb in SrTiO₃ 65% too light. Two labs' masses for Al in ZnO themselves differ by a factor of 1.8. The rise of the absorption edge, or of the Fermi level over the valence edge, missed our check: for 10 donors in oxides and GaN, HSE06's was always above the measured one, by a median of 0.24 eV, or 82%, and the meta-GGAs' by 0.23 to 0.29 eV. It had the right order in 39 of the 41 pairs of one lab's samples that differ by over 0.05 eV. The gap's narrowing by carriers missed our check: for Si in β-Ga₂O₃ and Zn in GaAs, HSE06 gave only about 12% of that inferred from measurements, and the meta-GGAs about 5%. Which of a dopant's carriers are bound, and its own levels, weren't checked against measurements, and one dopant in a cell can't be a mixture of charge states. Mo on 6.25% of In₂O₃'s In sites has no free electrons here in HSE06, though measured Mo-doped films have 2 to 5×10²⁰ cm⁻³. In our tests on F in ZnO and Al in Si, a cutoff of 620 eV with finer grids moved the meta-GGAs' change of gap, Fermi level and mass by at most 1%. For Al in 54 atoms of Si, a finer k-mesh moved HSE06's by 3%, 1% and under 1%. The array's shape matters. For 147 dopants in two shapes of cell, scaled to one concentration, r²SCAN's change of gap differed by a median of 0.012 eV (28% of it), and for one in ten by over 0.04 eV, or more than its own size. Between two shapes of cell, for 120 donors and acceptors in r²SCAN, the dopant's effect on the Fermi level differed by a median of 0.006 eV (2% of its depth), and for one in ten by over 0.04 eV (9%). Its effect on the mass differed by under 4% of the mass for nine in ten. ", "r²SCAN, a meta-GGA": {"k_mesh": "3×3×3, through Γ", "spin": "It was started with a moment, and the array's moments are all parallel. An edge's level is the two spins' mean.", "outcome": "Each dopant gives 1 free electron to the host's conduction band, or 6.6×10²⁰ cm⁻³.", "moment_bohr_magnetons": {"cell": 2.01, "in_the_dopant's_sphere": 1.48, "in_its_neighbours'": 0.11}, "undoped_gap_eV": 2.659, "gap_change_eV": -0.026, "conduction_edge": {"shift_eV": -0.042, "weight_kept_percent": 98, "on_the_dopant_percent": 0.9, "minority_spin_over_majority_eV": 0.024}, "valence_edge": {"shift_eV": -0.015, "weight_kept_percent": 93, "on_the_dopant_percent": 0.0, "split_in_the_majority_spin_between": [{"shift_eV": -0.05, "weight_percent": 27}, {"shift_eV": 0.01, "weight_percent": 62}], "minority_spin_over_majority_eV": 0.002}, "free_electrons": {"with_the_dopant": {"fermi_level_above_the_conduction_edge_eV": 0.745, "fermi_level_above_the_valence_edge_eV": 3.377, "absorption_edge's_rise_eV": 0.722, "optical_mass_in_electron_masses": 0.442, "unscreened_plasma_energy_eV": 1.44}, "undoped_in_a_uniform_background": {"gap_change_eV": -0.014, "fermi_level_above_the_conduction_edge_eV": 0.754, "absorption_edge's_rise_eV": 0.745, "optical_mass_in_electron_masses": 0.438, "unscreened_plasma_energy_eV": 1.44}, "undoped_with_rigid_bands": {"fermi_level_above_the_conduction_edge_eV": 0.752, "absorption_edge's_rise_eV": 0.757, "optical_mass_in_electron_masses": 0.438, "optical_mass_by_axis": {"along a": 0.429, "along b": 0.448, "along c": 0.439}, "unscreened_plasma_energy_eV": 1.44, "states_at_the_fermi_level_per_eV_cm3": 1.6e+21}, "rigid_bands'_change_with_spin_orbit_coupling": {"fermi_level's_depth_eV": 0.0, "optical_mass_percent": 0}}, "band_at_the_fermi_surface": {"slope_over_the_undoped_band's": 0.99, "with_only_the_seven_nearest_put_down_to_the_array": 0.99, "with_the_array's_own_slowing": 0.99, "weight_kept_percent": 98, "on_the_dopant_percent": 1.2, "mostly_in_its_shell": "s", "on_the_replaced_atom_when_undoped_percent": 0.3}, "scattering_potential_for_electrons_eV_ang3": 65.0, "dopant's_own_levels": [{"shell": "d", "lies": "in the conduction band", "spin": "majority", "mean_eV": 3.04, "range_eV": [2.99, 3.06], "filled_percent": 100, "on_the_dopant_percent": 78}, {"shell": "d", "lies": "in the conduction band", "spin": "majority", "mean_eV": 4.99, "range_eV": [4.85, 5.44], "filled_percent": 0, "on_the_dopant_percent": 56}, {"shell": "d", "lies": "in the conduction band", "spin": "minority", "mean_eV": 5.47, "range_eV": [5.17, 5.84], "filled_percent": 0, "on_the_dopant_percent": 55}], "energies_looked_at_eV": [-1.2, 6.1]}, "TASK, a meta-GGA made for band gaps": {"k_mesh": "3×3×3, through Γ", "spin": "It was started with a moment, and the array's moments are all parallel. An edge's level is the two spins' mean.", "outcome": "Each dopant gives 1 free electron to the host's conduction band, or 6.6×10²⁰ cm⁻³.", "moment_bohr_magnetons": {"cell": 2.03, "in_the_dopant's_sphere": 1.58, "in_its_neighbours'": 0.01}, "undoped_gap_eV": 3.782, "gap_change_eV": -0.076, "conduction_edge": {"shift_eV": -0.09, "weight_kept_percent": 97, "on_the_dopant_percent": 1.2, "minority_spin_over_majority_eV": 0.057}, "valence_edge": {"shift_eV": -0.014, "weight_kept_percent": 93, "on_the_dopant_percent": 0.0, "split_in_the_majority_spin_between": [{"shift_eV": -0.044, "weight_percent": 28}, {"shift_eV": 0.012, "weight_percent": 61}], "minority_spin_over_majority_eV": 0.001}, "free_electrons": {"with_the_dopant": {"fermi_level_above_the_conduction_edge_eV": 0.679, "fermi_level_above_the_valence_edge_eV": 4.384, "absorption_edge's_rise_eV": 0.606, "optical_mass_in_electron_masses": 0.463, "unscreened_plasma_energy_eV": 1.4}, "undoped_in_a_uniform_background": {"gap_change_eV": -0.048, "fermi_level_above_the_conduction_edge_eV": 0.691, "absorption_edge's_rise_eV": 0.648, "optical_mass_in_electron_masses": 0.456, "unscreened_plasma_energy_eV": 1.41}, "undoped_with_rigid_bands": {"fermi_level_above_the_conduction_edge_eV": 0.687, "absorption_edge's_rise_eV": 0.691, "optical_mass_in_electron_masses": 0.458, "optical_mass_by_axis": {"along a": 0.446, "along b": 0.473, "along c": 0.458}, "unscreened_plasma_energy_eV": 1.41, "states_at_the_fermi_level_per_eV_cm3": 1.6e+21}}, "band_at_the_fermi_surface": {"slope_over_the_undoped_band's": 0.99, "with_only_the_seven_nearest_put_down_to_the_array": 0.99, "with_the_array's_own_slowing": 0.98, "weight_kept_percent": 97, "on_the_dopant_percent": 1.7, "mostly_in_its_shell": "s", "on_the_replaced_atom_when_undoped_percent": 0.3}, "scattering_potential_for_electrons_eV_ang3": 96.0, "impurity_bands_in_the_gap": [{"spin": "majority", "mean_eV": 3.2, "range_eV": [3.19, 3.21], "filled_percent": 100, "on_the_dopant_percent": 80, "on_its_neighbours_percent": 14, "can_hold_electrons": 2}], "dopant's_own_levels": [{"shell": "d", "lies": "in the gap", "spin": "majority", "mean_eV": 3.2, "range_eV": [3.19, 3.21], "filled_percent": 100, "on_the_dopant_percent": 80}, {"shell": "d", "lies": "in the conduction band", "spin": "majority", "mean_eV": 5.54, "range_eV": [5.3, 6.15], "filled_percent": 0, "on_the_dopant_percent": 60}, {"shell": "d", "lies": "in the conduction band", "spin": "minority", "mean_eV": 6.32, "range_eV": [6.02, 6.88], "filled_percent": 0, "on_the_dopant_percent": 62}], "energies_looked_at_eV": [-1.2, 7.2]}, "LAK, a meta-GGA made for gaps and bonding": {"k_mesh": "3×3×3, through Γ", "spin": "It was started with a moment, and the array's moments are all parallel. An edge's level is the two spins' mean.", "outcome": "Each dopant gives 1 free electron to the host's conduction band, or 6.6×10²⁰ cm⁻³.", "moment_bohr_magnetons": {"cell": 2.01, "in_the_dopant's_sphere": 1.51, "in_its_neighbours'": 0.12}, "undoped_gap_eV": 2.854, "gap_change_eV": -0.016, "conduction_edge": {"shift_eV": -0.03, "weight_kept_percent": 98, "on_the_dopant_percent": 1.3, "minority_spin_over_majority_eV": 0.025}, "valence_edge": {"shift_eV": -0.014, "weight_kept_percent": 93, "on_the_dopant_percent": 0.0, "split_in_the_majority_spin_between": [{"shift_eV": -0.046, "weight_percent": 29}, {"shift_eV": 0.012, "weight_percent": 60}], "minority_spin_over_majority_eV": 0.002}, "free_electrons": {"with_the_dopant": {"fermi_level_above_the_conduction_edge_eV": 0.732, "fermi_level_above_the_valence_edge_eV": 3.57, "absorption_edge's_rise_eV": 0.718, "optical_mass_in_electron_masses": 0.445, "unscreened_plasma_energy_eV": 1.43}, "undoped_in_a_uniform_background": {"gap_change_eV": -0.004, "fermi_level_above_the_conduction_edge_eV": 0.741, "absorption_edge's_rise_eV": 0.74, "optical_mass_in_electron_masses": 0.44, "unscreened_plasma_energy_eV": 1.44}, "undoped_with_rigid_bands": {"fermi_level_above_the_conduction_edge_eV": 0.74, "absorption_edge's_rise_eV": 0.744, "optical_mass_in_electron_masses": 0.44, "optical_mass_by_axis": {"along a": 0.431, "along b": 0.449, "along c": 0.441}, "unscreened_plasma_energy_eV": 1.44, "states_at_the_fermi_level_per_eV_cm3": 1.6e+21}}, "band_at_the_fermi_surface": {"slope_over_the_undoped_band's": 0.99, "with_only_the_seven_nearest_put_down_to_the_array": 0.99, "with_the_array's_own_slowing": 0.99, "weight_kept_percent": 98, "on_the_dopant_percent": 1.1, "mostly_in_its_shell": "s", "on_the_replaced_atom_when_undoped_percent": 0.3}, "scattering_potential_for_electrons_eV_ang3": 63.0, "dopant's_own_levels": [{"shell": "d", "lies": "in the conduction band", "spin": "majority", "mean_eV": 2.91, "range_eV": [2.89, 2.94], "filled_percent": 100, "on_the_dopant_percent": 80}, {"shell": "d", "lies": "in the conduction band", "spin": "majority", "mean_eV": 5.09, "range_eV": [4.99, 5.27], "filled_percent": 0, "on_the_dopant_percent": 60}, {"shell": "d", "lies": "in the conduction band", "spin": "minority", "mean_eV": 5.64, "range_eV": [5.36, 6.03], "filled_percent": 0, "on_the_dopant_percent": 57}], "energies_looked_at_eV": [-1.2, 6.3]}, "no_result": {"HSE06": "It wasn't run in this cell."}, "agreement": "The methods agree on the number of free carriers. At the undoped lattice the gap narrows in r²SCAN, TASK and LAK. Against the rigid bands', the optical mass changes by no more than 8% in r²SCAN, TASK and LAK."}, "run_times": ["PBEsol relaxation of a doped cell in VASP, 14 runs (32 to 64 atoms): 184 to 1,761 s each on 8 vCPUs (AMD EPYC, Intel Xeon).", "r²SCAN relaxation of a doped cell in VASP, 8 runs (32 to 128 atoms): 952 to 11,153 s each on 32 vCPUs (AMD EPYC, Intel Xeon).", "r²SCAN bands of the doped cell in VASP (128 atoms): 4,336 s on 32 vCPUs (AMD EPYC).", "r²SCAN bands of the undoped cell in VASP (128 atoms): 1,549 s on 32 vCPUs (Intel Xeon).", "r²SCAN bands of the undoped cell with carriers in a uniform background in VASP (128 atoms): 1,183 s on 32 vCPUs (AMD EPYC).", "TASK bands of the doped cell in VASP (128 atoms): 3,863 s on 32 vCPUs (Intel Xeon).", "TASK bands of the undoped cell in VASP (128 atoms): 2,037 s on 32 vCPUs (AMD EPYC).", "TASK bands of the undoped cell with carriers in a uniform background in VASP (128 atoms): 1,619 s on 32 vCPUs (AMD EPYC).", "LAK bands of the doped cell in VASP (128 atoms): 3,461 s on 32 vCPUs (Intel Xeon).", "LAK bands of the undoped cell in VASP (128 atoms): 1,264 s on 32 vCPUs (AMD EPYC).", "LAK bands of the undoped cell with carriers in a uniform background in VASP (128 atoms): 1,695 s on 32 vCPUs (Intel Xeon).", "r²SCAN stress of the doped cell in VASP (128 atoms): 5,157 s on 32 vCPUs (AMD EPYC).", "r²SCAN stress of the undoped cell in VASP (128 atoms): 3,729 s on 32 vCPUs (AMD EPYC)."]}